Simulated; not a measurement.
{"formula": "La2Pt4InSn", "space_group": "P-3m1", "property": "relaxed structure and formation energy", "method": {"name": "r²SCAN", "program": "our DFT code", "known_error": "On alloys and other crystals with few anions or none in our tests, it missed measured formation enthalpies by 0.05 eV per atom and volumes by 1.5% on average. Its competing phases and elements may have used any of our builds. Put on one zero, their energies agreed within 0.13 meV per atom in nine of ten, but about one magnetic run in fifty ended in another state."}, "notes": ["A learned potential took the relaxation's first steps, and DFT finished it. No distortion of lower symmetry was looked for, except any that an order of spins or orbitals brings, so the crystal may be unstable against one.", "The values with spin–orbit coupling rest on a further run, with no atom moved. All the others leave it out. In our tests on six compounds, our DFT code and VASP differed by 0.01 eV per atom on average in the coupling's effect on the formation energy.", "The hull is built from a list of measured and predicted phases of these elements, in the same method. Most of those were relaxed by a learned potential and then loosely by DFT, which in a few left the potential's cell as it was.", "In our tests the cohesive energies of 22 transition metals missed by 0.4 eV per atom on average, and a compound carries its elements' errors in proportion.", "The states at the Fermi level are averaged over about 0.1 eV.", "A label such as Pt1 counts that element's sites, in the structure's order.", "Our list of phases has no other structure of this formula, so none was compared.", "r²SCAN puts grey tin, the reference for Sn, about 0.1 eV per atom too far below white tin, the metal (against the real difference in Mehl et al., arXiv:2010.07168). So a metal's formation energy can be about 0.1 eV too high for each Sn atom, as our fit to measured intermetallics also finds, with a wide scatter. That changes its energy above the hull only where elemental Sn is a competing phase."], "values": {"formation_energy_eV_per_atom": -1.015, "energy_above_hull_meV_per_atom": 32, "cohesive_energy_eV_per_atom": 5.55, "band_gap_eV": 0.0, "states_at_fermi_level_per_eV_per_atom": 0.5, "unenhanced_sommerfeld_coefficient_mJ_per_K2_per_mol_of_atoms": 1.17, "density_g_per_cm3": 12.15, "volume_Å3_per_atom": 22.07, "magnetic_order": "none", "formation_energy_with_spin_orbit_eV_per_atom": -0.978, "band_gap_with_spin_orbit_eV": 0.0, "states_at_fermi_level_with_spin_orbit_per_eV_per_atom": 0.52, "dimensions_of_bonding": 3, "is_polar": false, "nearest_neighbours_Å": {"Pt–Sn": 2.77, "Pt–In": 2.78, "La–Pt": 3.11}, "neighbours": {"La": "8 Pt at 3.11 to 3.16 Å, 3 In at 3.57 Å and 3 Sn at 3.59 Å", "Pt1": "3 Sn at 2.77 Å, 4 Pt (3 at 3.07 and 1 at 3.25 Å) and 4 La (3 at 3.13 and 1 at 3.16 Å)", "Pt2": "3 In at 2.78 Å, 4 Pt (3 at 3.08 and 1 at 3.25 Å) and 4 La (3 at 3.11 and 1 at 3.15 Å)", "In": "6 Pt at 2.78 Å and 6 La at 3.57 Å", "Sn": "6 Pt at 2.77 Å and 6 La at 3.59 Å [distorted icosahedron]"}, "lowest_mixture_of_other_formulas": [{"formula": "La7Pt16", "space_group": "I-42m", "share_of_atoms": 0.359, "formation_energy_eV_per_atom": -1.148, "structure_is_by_analogy": true}, {"formula": "LaPt2In2", "space_group": "P2_1/m", "share_of_atoms": 0.286, "formation_energy_eV_per_atom": -0.937, "structure_is_by_analogy": true}, {"formula": "LaPt2Sn2", "space_group": "P2_1/c", "share_of_atoms": 0.26, "formation_energy_eV_per_atom": -0.991, "structure_is_by_analogy": true}, {"formula": "La3Pt3InSn2", "space_group": "Amm2", "share_of_atoms": 0.094, "formation_energy_eV_per_atom": -1.156, "structure_is_by_analogy": true}], "energy_above_that_mixture_meV_per_atom": 32}, "structure": {"cell": {"a": 4.617, "c": 9.564}, "sites": [["La", "2d", "1/3", "2/3", 0.249], ["Pt", "2d", "1/3", "2/3", 0.5796], ["Pt", "2d", "1/3", "2/3", 0.9194], ["In", "1a", 0, 0, 0], ["Sn", "1b", 0, 0, 0.5]], "relaxed_in": "r²SCAN", "before_relaxation": {"source": "a calculated one from the Open Quantum Materials Database", "space_group": "P-3m1", "cell": {"a": 4.661, "c": 9.439}, "sites": [["La", "2d", "1/3", "2/3", 0.2498], ["Pt", "2d", "1/3", "2/3", 0.5859], ["Pt", "2d", "1/3", "2/3", 0.9142], ["In", "1a", 0, 0, 0], ["Sn", "1b", 0, 0, 0.5]]}}, "notes_on_the_results": {"notes": ["The formation energy is relative to double hcp La, fcc Pt, tetragonal In and grey Sn.", "No lower state came from starting with parallel spins."]}, "run_times": {"relaxation_and_ground_state": ["The learned potential PET-MAD, first guess at the structure, which DFT may not use (8 atoms): 15 s on 4 vCPUs (AMD EPYC).", "Our DFT code, r²SCAN single point, 5 runs (8 atoms): from 9 s (75 k-points, spin-polarised) to 20 s (243 k-points, spin-polarised, light settings) on 4 vCPUs (AMD EPYC), summing to 70 s.", "Our DFT code, r²SCAN relaxation (8 atoms, 243 k-points, 5 steps): 8 s on 16 vCPUs (AMD EPYC).", "Our DFT code, r²SCAN single point with band energies (8 atoms, 300 k-points, bands at 167 k-points): 9 s on 16 vCPUs (AMD EPYC).", "Our DFT code, r²SCAN single point with density of states (8 atoms, 144 k-points, 1,152-point k-mesh for the density of states): 18 s on 4 vCPUs (AMD EPYC).", "Our DFT code, r²SCAN+SOC single point with density of states (8 atoms, 144 k-points, 1,152-point k-mesh for the density of states): 17 s on 16 vCPUs (AMD EPYC).", "Together these used 16 vCPU-minutes."]}}